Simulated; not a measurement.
{"formula": "Cu6TaNbSe8", "space_group": "F-43m", "property": "self-trapping of a carrier as a small polaron", "of": {"carrier": "electron"}, "method": {"name": "r²SCAN supercell at one k-point, searched from several distortions in PBEsol, with the carrier's self-interaction avoided by taking its energy from an orbital of the distorted, neutral cell and its forces from a run with a twentieth of it", "program": "VASP 6.6.1, with our DFT code for the permittivities", "known_error": "In 34 cases in oxides and halides, of which only three were free holes, it agreed with measurement on whether a carrier traps itself."}, "notes": ["A starting distortion around a single atom was calculated for Nb and Cu, and for no other element.", "Only a few of the crystal's bonds and sites were distorted, so a trap elsewhere isn't ruled out.", "The values leave out spin–orbit coupling.", "The remaining notes are on the crystal's structure and ground state.", "r²SCAN puts Cu's and Ag's filled d levels too high, so such a compound's gap is typically 0.6 to 1.1 eV too narrow, and can close."], "values": {"trapping_energy_eV": 0.0}, "structure": {"cell": {"a": 11.33}, "sites": [["Cu", "24f", 0.2503, 0, 0], ["Ta", "4a", 0, 0, 0], ["Nb", "4b", 0.5, 0.5, 0.5], ["Se", "16e", 0.1245, 0.1245, 0.1245], ["Se", "16e", 0.6247, 0.6247, 0.6247]], "relaxed_in": "r²SCAN", "starting_structure": "a calculated one from the Materials Project"}, "ground_state": {"method": "r²SCAN", "program": "our DFT code", "energy_above_hull_meV_per_atom": 0, "magnetic_order": "none"}, "notes_on_the_results": {"notes": ["The supercell has 64 atoms, and its images lie 11.3 Å apart. In that cell, at one mean-value k-point, away from Γ, VASP relaxed two starting distortions with PBEsol, in which none bound the electron, and then the likeliest of them with r²SCAN. In r²SCAN, at that k-point, the undistorted cell's lowest empty orbital is 50% on Nb, 21% on Cu, 20% on Se and 9% on Ta, counting only what lies within spheres about the atoms, which would miss much of it if it is s-like.", "No self-trapped electron was found. From the likeliest starting structure it spread too far to count as localised in both functionals, even when the forces that it exerts on the atoms were artificially increased. So the trapping energy is given as 0. A large polaron, wider than the cell, isn't ruled out."]}, "run_times": {"this_property": ["Our DFT code, r²SCAN single point (16 atoms, 3×3×3 k-mesh): 14 s on 4 vCPUs (AMD EPYC).", "Our DFT code, r²SCAN DFPT Γ-point phonons, permittivity and Born charges with their ground state (16 atoms, 4×4×4 k-mesh, further k-points of its own for the field's response): 63 s on 16 vCPUs (AMD EPYC).", "pydefect, finite-size charge corrections: 3 s on 4 vCPUs (Intel Xeon)."]}}